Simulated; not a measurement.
{"step": "PtF4* → PtF3* + F*", "face": "Pt(111)", "about": "Part of a network of reactions for the thermal atomic layer deposition of Pt on itself. The slab was cut from the crystal at rev-vdW-DF2's lattice (a = 3.954 Å), and is 6.8 Å thick, with its lowest 50% of atoms held. In rev-vdW-DF2's tests of this slab with Cl, CO and an adatom, a finer k-mesh than the energies' moved an energy of adsorption by up to 0.02 eV (1.5%), a wider cell (where the site was the same) by 0.03 eV (1.7%), and more held layers by 0.04 eV (2.7%), where the percentages are of those energies' mean size.", "method": "Plane-wave PAW DFT in our DFT code. rev-vdW-DF2 made the structures and vibrations, from starts that learned potentials proposed, and r²SCAN+rVV10, optB88-vdW and RPBE are single points on those structures. optB88-vdW is close kin to rev-vdW-DF2, so their agreement shows little, and RPBE has no dispersion, so it binds large fragments too weakly. A star marks what is adsorbed. Each fragment is alone in its cell on a clean face, where a film that grows is crowded and rough. Energies are electronic, with no zero-point energy unless they say so. The slab is Pt76, with its lowest 38 atoms held, in a cell of 1.29 nm² by 25 Å, with a dipole correction. Its k-mesh is 2×2 shifted for structures and 3×3 shifted for energies, which are extrapolated from a Gaussian smearing of 0.2 eV. Each energy had a search for lower electronic states. rev-vdW-DF2's also tested for a magnet, and the other methods have spin only where it found one. Wavenumbers are with the slab held still, so by the reduced mass the stretch of a bond to one of its atoms is too low, by up to about half where that atom is much the lighter. Reactants and products are each at their lowest found, and apart, from runs that aren't among those timed here. Atoms count as bonded within 1.22 times the sum of their covalent radii plus 0.1 Å, and hollows of different stacking aren't told apart.", "search": "The learned potential PET-MAD began 18 scans and 40 guesses with the bonds half made, and refined the lowest, which it also tried at 24 other places. Another learned potential climbed from 32 copies of the lowest tops. DFT tried 2 of the lowest paths, and a lower one may exist. Moves between sites and conformers are taken to be faster than the step. One calculator jumped between all these structures, which is the likely cause of any warning on its trajectory's energy.", "known_errors": ["Against 15 barriers of small molecules on Ru, Rh, Ir and NiAl, derived from measurements (three are those of functionals that match molecular beams, one of them RPBE), the mean absolute error was 0.41 eV (46% of the mean size) in rev-vdW-DF2, 0.50 (55%) in r²SCAN+rVV10, 0.35 (39%) in optB88-vdW and 0.16 (18%) in RPBE. On average rev-vdW-DF2 put the 7 from the gas 0.56 eV (77%) too low, the 5 splittings on the surface 0.29 eV (31%) too low and the 3 recombinations 0.28 eV (22%) too high. In rev-vdW-DF2, 29 differences between them of over 0.2 eV (0.87 on average) were 58% off, and 86% had the right sign. So rev-vdW-DF2 missed our pass mark (0.2 eV and 25%, with differences under 50% off and 85% right in sign). RPBE met it. Trends between faces are barely tested. No measured case had a halogen, a precursor or a large ligand, or was on Mo or a silicide.", "In all 26 whole reactions that were checked against tabulated enthalpies (of metal halides, carbonyls and RuO₄), all four methods put the way from the gaseous precursor to the film too far uphill, by a mean 1.6 to 1.9 eV a molecule (47% to 57% of the mean size). Their spread doesn't show this error, and how it's shared among the steps is unknown.", "A random 162 steps were searched again on PET-MAD alone, about three times as hard and from another seed. In rev-vdW-DF2 its top was over 0.1 eV lower (about 14% of a typical barrier) in 24, and that much higher in 11. Only 10 of the lower ones were converged saddles that lead to the products, and those were at most 0.5 eV lower.", "As a test of the program alone, VASP made r²SCAN+rVV10 single points on the same structures for 1099 steps of smaller fragments without spin. Its barriers differed from our DFT code's by a mean 0.004 eV (0.6% of their mean size), and by at most 0.03."], "outcome": "The top is a saddle that was converged on DFT's forces, with a negative curvature along its mode. DFT relaxations from its two sides gave the structures before and after it. Those could stop at 0.05 eV/Å, so either may be a shelf and no true minimum.", "top_above_the_reactants_eV": {"rev-vdW-DF2": 0.63, "r²SCAN+rVV10": 0.65, "optB88-vdW": 0.69, "RPBE": 0.68, "range": "0.06 eV, 9% of their mean size (0.06 eV without RPBE)"}, "reaction_energy_eV": {"rev-vdW-DF2": -0.02, "r²SCAN+rVV10": 0.02, "optB88-vdW": 0.05, "RPBE": -0.09, "range": "0.14 eV, of values near zero (0.07 eV without RPBE)", "signs": "differ, but only by RPBE's"}, "rates": {"about": "By transition-state theory, at kT/h over the highest in free energy of the top and the two sides, with no tunnelling, diffusion or count of equivalent paths. Where two fragments meet, a constant is per site, and is to be multiplied by both coverages. The adsorbate's atoms vibrate harmonically on a rigid slab, with imaginary modes and those under 50 cm⁻¹ raised to that, which understates the entropy of what is loosely bound.", "°C": [200, 300, 400], "forward": {"rev-vdW-DF2_zero_point_change_to_the_top_eV": -0.03, "rev-vdW-DF2_prefactor_over_the_top_at_300_°C_per_s": "4.8e+12", "log10_rate_constant_per_s": {"rev-vdW-DF2": [6.2, 7.3, 8.1], "r²SCAN+rVV10": [6.0, 7.2, 8.0], "optB88-vdW": [5.6, 6.9, 7.8], "RPBE": [5.6, 6.9, 7.8], "range": [0.6, 0.4, 0.3], "range_without_RPBE": [0.6, 0.4, 0.3]}}, "backward": {"rev-vdW-DF2_zero_point_change_to_the_top_eV": -0.01, "rev-vdW-DF2_prefactor_over_the_top_at_300_°C_per_s": "1.7e+12", "log10_rate_constant_per_s": {"rev-vdW-DF2": [5.3, 6.6, 7.4], "r²SCAN+rVV10": [5.6, 6.8, 7.6], "optB88-vdW": [5.5, 6.7, 7.5], "RPBE": [4.1, 5.5, 6.5], "range": [1.5, 1.3, 1.1], "range_without_RPBE": [0.3, 0.2, 0.2]}}}, "in_rev-vdW-DF2": {"apart": {"PtF4*": "Pt to 1 Pt; F to 1 Pt (×2)", "PtF3*": "Pt to 2 Pt; F to 1 Pt (×2)", "F*": "F to 1 Pt"}, "along_the_path": {"before": {"eV_against_the_top_on_the_structures_mesh": -0.64, "parting_Pt1–F2_Å": 2.0, "bonded": "Pt to 1 Pt; F to 1 Pt (×2)"}, "top": {"eV_against_the_top_on_the_structures_mesh": 0.0, "parting_Pt1–F2_Å": 2.4, "bonded": "Pt to 2 Pt; F to 1 Pt (×3)"}, "after": {"eV_against_the_top_on_the_structures_mesh": -0.61, "parting_Pt1–F2_Å": 4.2, "bonded": "Pt to 2 Pt; F to 1 Pt (×3)"}}, "at_the_top": {"bonds_to_the_slab_Å": {"Pt1–Pt(s)": [2.58, 2.69], "F2–Pt(s)": [2.09], "F4–Pt(s)": [2.24], "F5–Pt(s)": [2.27]}, "own_bonds_Å": {"Pt1–F3": 1.93, "Pt1–F4": 1.99, "Pt1–F5": 1.98}, "bader_charge_e": -1.01, "bader_charges_e": {"Pt1": 1.13, "F2": -0.55, "F3": -0.51, "F4": -0.54, "F5": -0.54}, "work_function_eV": {"clean": 5.95, "with_it": 6.77}, "d_band_centre_of_the_bonded_atoms_when_clean_eV": -2.18, "largest_move_of_a_slab_atom_Å": 0.17, "wavenumbers_cm-1": "115i 50 70 83 106 113 134 151 220 222 294 363 481 483 554", "structure_Å": "Pt1 0.00 0.00 2.18; F2 -1.96 -1.39 2.03; F3 1.11 0.84 3.53; F4 -1.21 1.57 2.18; F5 1.14 -1.62 2.22; Pt(s) -1.31 -1.03 0.07; Pt(s) 1.08 0.75 -0.03; Pt(s) -1.67 1.87 0.01; Pt(s) 1.32 -2.14 0.02"}}, "run_times": ["a search for a fragment's poses with the learned potential PET-MAD (81 atoms): 512 s on 16 vCPUs (AMD EPYC).", "a search for a step's saddles with the learned potential PET-MAD (81 atoms): 1,413 s on 16 vCPUs (AMD EPYC).", "rev-vdW-DF2 search for a saddle and its ends in our DFT code, with the learned potential PET-MAD choosing the steps (81 atoms): 2,211 s on 16 vCPUs (Intel Xeon).", "rev-vdW-DF2 relaxation of a slab in our DFT code (76 atoms): 85 s on 16 vCPUs (Intel Xeon).", "rev-vdW-DF2 single point on a slab in our DFT code, with a search for lower electronic states, 3 runs (76 to 81 atoms): 26 to 492 s each on 16 vCPUs (AMD EPYC).", "r²SCAN+rVV10 single point on a slab in our DFT code, with a search for lower electronic states, 2 runs (76 to 81 atoms): 201 to 225 s each on 16 vCPUs (AMD EPYC).", "optB88-vdW single point on a slab in our DFT code, with a search for lower electronic states, 2 runs (76 to 81 atoms): 104 to 106 s each on 16 vCPUs (AMD EPYC).", "RPBE single point on a slab in our DFT code, with a search for lower electronic states, 2 runs (76 to 81 atoms): 88 to 101 s each on 16 vCPUs (Intel Xeon).", "searches for saddles and their ends with a learned potential, and not DFT (81 atoms): 5 s on one shared H100.", "rev-vdW-DF2 force constants of an adsorbate by finite differences in our DFT code (81 atoms): 1,027 s on 16 vCPUs (AMD EPYC)."]}